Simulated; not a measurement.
{"formula": "Fr3Mn2Cl7", "space_group": "I4/mmm", "property": "refractive index and optical absorption", "method": {"name": "r²SCAN+U+rVV10 by independent particles, moved to HSE06's gap, without excitons, local fields, phonons or spin–orbit coupling", "program": "dft", "known_error": "We have no test on magnets, and in our tests on 54 other crystals with direct gaps over 1.2 eV, it missed the refractive index measured below the gap by 3% on average."}, "notes": ["In a magnet one shift for all transitions is crude, and those within an ion's own shell, which colour many such crystals, are missing.", "The onsets share the error of HSE06's gap. We have no test on such salts of divalent manganese, and in our tests on ten ionic halides without moments, to which it gave 4 to 6 eV, HSE06 was 1.1 to 2.6 eV narrower than the measured band gap.", "The remaining notes are on the crystal's structure and ground state.", "Nearly all the compounds of Fr from which the hull is built are copies of like elements' compounds, so a missing competing phase is likelier than usual.", "In our tests on five chlorides and bromides, the gap in r²SCAN with a U was up to 1.5 eV too narrow.", "r²SCAN+U+rVV10 can choose the wrong magnetic order, or give one to a crystal that really has none."], "values": {"refractive_index_at_long_wavelengths": 1.76, "electronic_permittivity": 3.11, "refractive_index_at_589_nm": 1.79, "birefringence_at_long_wavelengths": 0.0, "birefringence_at_589_nm": 0.0, "abbe_number": 41, "onset_of_direct_absorption_at_1_per_μm_eV": 5.61, "onset_above_band_gap_eV": 0.32, "onset_of_direct_absorption_at_10_per_μm_eV": 5.76, "direct_absorption_at_589_nm_per_μm": 0, "efficiency_of_an_ideal_solar_cell_0.5_μm_thick_by_direct_absorption_percent": 0.0}, "structure": {"cell": {"a": 5.141, "c": 27.34}, "sites": [["Fr", "2a", 0, 0, 0], ["Fr", "4e", 0, 0, 0.1839], ["Mn", "4e", 0, 0, 0.4055], ["Cl", "2b", 0, 0, 0.5], ["Cl", "4e", 0, 0, 0.3138], ["Cl", "8g", 0, 0.5, 0.0931]], "relaxed_in": "r²SCAN+U+rVV10 (U = 1.7 eV on Mn)", "starting_structure": "a guess, made by putting other elements into another crystal's structure, with its cell estimated from like compounds, by learned potentials and a fit to DFT's volumes"}, "ground_state": {"method": "r²SCAN+U+rVV10", "program": "dft", "energy_above_hull_meV_per_atom": 6, "magnetic_order": "antiferromagnetic"}, "notes_on_the_results": {"notes": ["Every transition is moved up by 0.73 eV, which makes the least direct gap 5.43 eV, as in HSE06. The band gap in HSE06 is 5.29 eV, and without phonons nothing is absorbed between the two.", "The transition across r²SCAN+U+rVV10's least direct gap is forbidden or nearly so: its Kane energy 2|p|²/m is under 0.01 eV. The first transition at that point whose mean Kane energy is 1 eV or more lies 0.57 eV higher.", "The polarisations' onsets lie close together: their spread, from where one reaches 1 per μm to where all do, is 0.01 eV.", "Up to 12 eV, the mean ε₂, smoothed by 0.1 eV, has peaks of 2.9 at 6.8 eV, 3.0 at 8.4 eV and 3.8 at 10.0 eV."]}, "run_times": {"this_property": ["HSE06 single point with band energies (24 atoms, 9 k-points, bands at 3 k-points, spin-polarised): 26 s on 32 vCPUs (AMD EPYC).", "r²SCAN+U+rVV10 single point with independent-particle optics, 2 runs (24 atoms, 75 k-points, spin-polarised): 86 s (1 k-point for the optics, 89 empty bands) and 48 min (146 empty bands, k·p interpolation between the k-points) on 16 vCPUs (AMD EPYC).", "Together these used 14 vCPU-hours."]}}